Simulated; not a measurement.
{"formula": "Rb2CrPu3O12", "space_group": "C2/m", "property": "relaxed structure and formation energy", "method": {"name": "r²SCAN", "program": "dft", "known_error": "On compounds of Pa to Cm in our tests, with or without rVV10, it missed over 50 measured formation enthalpies by 0.07 to 0.08 eV per atom and 147 volumes by 2.2% on average."}, "notes": ["A learned potential took the relaxation's first steps, and DFT finished it. No distortion of lower symmetry was looked for, except any that an order of spins or orbitals brings, so the crystal may be unstable against one.", "The values with spin–orbit coupling rest on a further run, with no atom moved and the spins started along c. All the others leave it out. With Pa to Cm we haven't tested the coupling's effect on the formation energy against measurement, and it can differ much between functionals and between programs.", "The hull is built from a list of measured and predicted phases of these elements, in the same method. Most of those were relaxed by a learned potential and then loosely by DFT, which in a few left the potential's cell as it was.", "In our tests the cohesive energies of 22 transition metals missed by 0.4 eV per atom on average, and a compound carries its elements' errors in proportion.", "In our tests the cohesive energies of Th to Cm missed by up to 1 eV per atom.", "The density takes Pu's mass number as 244.", "A label such as Pu1 counts that element's sites, in the structure's order.", "Our list of phases has no other structure of this formula, so none was compared.", "A partly filled 5f shell has several states in r²SCAN, and a calculation can end in one that is up to 0.1 eV per atom above the lowest, with another gap and another ranking of the magnetic orders. An order of the 5f electrons can distort a crystal far more here than it really does: in our tests it strained a cubic one by 3.5%.", "The moments on plutonium are the spins alone, without the orbital moment, which opposes the spin and is usually as large or larger. The real moments on plutonium, and their order, may be quite different, or they may vanish.", "Plutonium has no stable isotope, so this crystal is radioactive.", "r²SCAN can choose the wrong magnetic order, or give one to a crystal that really has none."], "structure": {"cell": {"a": 12.266, "b": 7.764, "c": 7.367, "beta": 120.83}, "sites": [["Rb", "4i", 0.3607, 0, 0.6165], ["Cr", "2a", 0, 0, 0], ["Pu", "2c", 0, 0, 0.5], ["Pu", "4e", 0.25, 0.25, 0], ["O", "4i", 0.0561, 0, 0.295], ["O", "4i", 0.3267, 0, 0.067], ["O", "8j", 0.1234, 0.1806, 0.061], ["O", "8j", 0.1312, 0.184, 0.6648]], "relaxed_in": "r²SCAN", "before_relaxation": {"source": "a calculated one from the Alexandria database", "space_group": "R-3m", "cell": {"a": 7.833, "c": 17.612}, "sites": [["Rb", "6c", 0, 0, 0.3686], ["Cr", "3a", 0, 0, 0], ["Pu", "9d", 0.5, 0, 0.5], ["O", "18h", 0.1229, 0.8771, 0.938], ["O", "18h", 0.1273, 0.8727, 0.1953]]}}, "values": {"formation_energy_eV_per_atom": -2.472, "energy_above_hull_meV_per_atom": 157, "cohesive_energy_eV_per_atom": 5.18, "band_gap_eV": 0.54, "gap_is_direct": false, "least_direct_gap_eV": 0.6, "density_g_per_cm3": 6.32, "volume_Å3_per_atom": 16.73, "magnetic_order": "ferromagnetic", "kind_of_order_is_decided_in_this_method": true, "net_moment_μB_per_formula_unit": 8.0, "formation_energy_with_spin_orbit_eV_per_atom": -2.559, "band_gap_with_spin_orbit_eV": 0.51, "dimensions_of_bonding": 3, "is_polar": false, "nearest_neighbours_Å": {"Pu–O": 1.9, "Cr–O": 1.91, "Rb–O": 3.24}, "neighbours": {"Rb": "18 O at 3.24 to 4.05 Å", "Cr": "6 O (2 at 1.91 and 4 at 1.94 Å) [CrO₆ octahedron]", "Pu1": "6 O (2 at 1.95 and 4 at 2.03 Å) [PuO₆ octahedron]", "Pu2": "6 O (2 at 1.90, 2 at 2.10 and 2 at 2.19 Å) [PuO₆ octahedron, uneven bonds]", "O1 and O3": "1 Cr at 1.91 to 1.94 Å, 1 Pu at 1.90 to 1.95 Å and 1 Rb at 3.24 to 3.37 Å", "O2": "2 Pu at 2.10 Å (135° apart) and 3 Rb (1 at 3.31, 1 at 3.55 and 1 at 3.85 Å)", "O4": "2 Pu at 2.03 and 2.19 Å (135° apart) and 2 Rb at 3.25 and 3.33 Å"}, "shortest_distances_of_other_pairs_Å": {"Cr–Pu": 3.63, "Pu–Pu": 3.88}, "lowest_mixture_of_other_formulas": [{"formula": "PuO2", "space_group": "Fm-3m", "share_of_atoms": 0.5, "formation_energy_eV_per_atom": -3.581, "structure_is_from": "the Materials Project"}, {"formula": "Rb2CrO4", "space_group": "Pnma", "share_of_atoms": 0.389, "formation_energy_eV_per_atom": -2.148, "structure_is_from": "the Materials Project"}, {"formula": "O2", "space_group": "C2/m", "share_of_atoms": 0.111, "formation_energy_eV_per_atom": -0.028, "structure_is_from": "the Materials Project"}], "energy_above_that_mixture_meV_per_atom": 157}, "notes_on_the_results": {"notes": ["The crystal's relaxation began in space group R-3m with 18 atoms in the primitive cell, and didn't keep that symmetry.", "Through its 6 O, Cr shares corners with 6 Pu. Through its 6 O, each Pu shares corners with 2 Cr and 4 Pu (Pu–O–Pu 135°). That count leaves out Rb.", "The formation energy is relative to bcc Rb, antiferromagnetic bcc Cr, distorted δ-Pu (not its usual form, antiferromagnetic in r²SCAN, unlike the real metal) and O₂ molecules.", "The band gap is indirect, from Γ to the zone-boundary point k = (1, 0, −0.5). Both edges of the gap belong to the majority spin. The least direct gap within one spin lies at Γ. r²SCAN puts the filled 5f levels of plutonium too high and the empty ones too low, so the real gap may be much wider than r²SCAN's, as it was by 1.5 to 2 eV in our tests of three dioxides. Here k is in the reciprocal axes of the conventional cell.", "Spin–orbit coupling changes the gap by at most a third, and on average narrows the direct gaps by under a third of the least one, so the bands are taken not to be inverted by it."]}, "run_times": {"relaxation_and_ground_state": ["The learned potential PET-OMat, first guess at the structure, which DFT may not use (18 atoms): 9 s on 4 vCPUs (AMD EPYC).", "r²SCAN single point, 4 runs (18 atoms): from 28 s (50 k-points, spin-polarised) to 60 s (4×4×4 k-mesh, spin-polarised, light settings) on 4 vCPUs (Intel Xeon), summing to 2.9 min.", "r²SCAN single point, 17 runs (spin-polarised): from 28 s (18 atoms, 4×4×4 k-mesh, light settings) to 3.5 min (36 atoms, 32 k-points, light settings) on 16 vCPUs (Intel Xeon), summing to 24 min.", "r²SCAN relaxation, 5 runs (spin-polarised): from 1.7 min (18 atoms, 5×5×5 k-mesh, 7 steps) to 8.9 min (36 atoms, 32 k-points, 9 steps) on 16 vCPUs (Intel Xeon), summing to 30 min.", "r²SCAN single point with band energies, 3 runs (18 atoms, spin-polarised): from 50 s (48 k-points, bands at 15 k-points) to 2.3 min (5×5×5 k-mesh, bands at 145 k-points) on 16 vCPUs (Intel Xeon), summing to 4.6 min.", "r²SCAN+SOC single point with band energies, 2 runs (18 atoms, 48 k-points): 5.2 min (bands at 15 k-points) and 23 min (with a search for the band edges over many further k-points) on 16 vCPUs (Intel Xeon).", "Together these used 23 vCPU-hours."]}}